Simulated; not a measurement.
{"formula": "CaBi3S6", "space_group": "P2_1/m", "property": "Bader charges", "method": {"name": "r²SCAN+rVV10, with Bader's analysis of the density", "program": "our DFT code", "known_error": "In our tests on over 100 crystals, our DFT code's and VASP's mean charges of an element differed by 0.01 e in the median, and by about 0.3 e at most, in perchlorates, where our DFT code's match a calculation with all the electrons."}, "notes": ["Sites are numbered by element in the order of the structure's list, and are given only where an element's atoms differ by 0.05 e or more.", "A Bader charge is not an oxidation state: in a salt it's usually smaller, and in an alloy it also counts how the atoms share the space.", "Our own script averages the atoms' charges, and gives any maximum of the density on a bond between two like atoms of a non-metal or metalloid to those atoms.", "Electrons between the atoms, as in an electride, count as an atom's unless the density has a maximum there.", "The values leave out spin–orbit coupling."], "values": {"mean_charges_e": {"Ca": 1.54, "Bi": 1.38, "S": -0.95}, "charges_of_unlike_sites_e": {"S1": -0.79, "S2": -0.9, "S3": -0.91, "S4": -1.04, "S5": -1.0, "S6": -1.04}, "mean_basin_volumes_Å3": {"Ca": 13.5, "Bi": 21.7, "S": 28.7}}, "structure": {"cell": {"a": 11.674, "b": 3.919, "c": 11.632, "beta": 109.45}, "sites": [["Ca", "2e", 0.2012, 0.25, 0.0441], ["Bi", "2e", 0.3343, 0.25, 0.4392], ["Bi", "2e", 0.5969, 0.25, 0.1562], ["Bi", "2e", 0.9756, 0.25, 0.7164], ["S", "2e", 0.1124, 0.25, 0.4616], ["S", "2e", 0.239, 0.25, 0.7932], ["S", "2e", 0.5713, 0.25, 0.3938], ["S", "2e", 0.6015, 0.25, 0.9281], ["S", "2e", 0.7639, 0.25, 0.7527], ["S", "2e", 0.9702, 0.25, 0.1011]], "relaxed_in": "r²SCAN+rVV10", "starting_structure": "a calculated one from the Alexandria database"}, "ground_state": {"method": "r²SCAN+rVV10", "program": "our DFT code", "energy_above_hull_meV_per_atom": 101, "magnetic_order": "none"}, "run_times": {"this_property": ["Our DFT code, r²SCAN+rVV10 single point with Bader charges (20 atoms, 192 k-points): 27 s on 16 vCPUs (AMD EPYC)."]}}